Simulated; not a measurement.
{"series": "The resistance of grain boundaries in Pt (fcc): the misorientation of the (114) twin, on other planes through [1-10]", "what_changes": "the plane's inclination to (114). A member keeps its usual name, which may be another description of the same boundary.", "about": "These values are gathered from the members' own records, and the series may have further members that aren't given here. A pair of members is compared in the methods that have both. The methods disagree on it if two put it in opposite orders, each by more than any stated margin, and it's otherwise too close to tell if one is within that margin. Signs are counted likewise. A percentage is null where the mean size is within the margin. Agreement between methods doesn't show that they're right.", "quantities": [{"quantity": "the specific resistance at 300 K, in fΩ m²", "methods_and_checks": ["The resistance leaves out the perfect crystals' ballistic one. This method missed its lab check. As a share of what measured polycrystals show for each boundary crossed, which is itself uncertain by up to twofold, the median resistance of clean coincidence boundaries was about 90% in Al, 20% in Cu and 20% in Ni. Against less certain measurements it was about 50% in Au and 80% in Mo. Aluminium's coherent twin resisted 9 times as much as in its one measurement, in each of two programs. Earlier studies by this method missed too, as real boundaries in bulk metals resisted more than the calculated ones."], "members": [{"member": "Σ9 (114)[1-10] symmetric tilt boundary, at 0.0°"}, {"member": "Σ9 (111)/(-1-15)[1-10] asymmetric tilt boundary, at 35.3°"}, {"member": "Σ9 (771)/(-5-57)[1-10] asymmetric tilt boundary, at 64.8°"}, {"member": "Σ9 (221)[1-10] symmetric tilt boundary, at 90.0°"}]}]}